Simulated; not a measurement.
{"formula": "C14H8Cl2N2O", "space_group": "P-1", "property": "electric field gradients and quadrupole couplings", "method": {"name": "r²SCAN+rVV10", "program": "dft", "known_error": "In our tests on 74 crystals, 83 quadrupole couplings of various elements lay typically 10% from the measured ones, and within 25% four times in five, though small ones can be far off."}, "notes": ["The gradients are for atoms at rest. Vzz is the tensor's principal value of largest size. A coupling is the size of eQVzz/h, for the isotope's tabulated quadrupole moment Q (Stone, IAEA, INDC(NDS)-0833, 2021). A site's number counts its element's sites in the structure's order.", "Our tests had no ²H, and no ¹⁴N in a molecule. Where water or a CH₃, NH₃ or NH₄ group turns, a measured coupling is an average, and can be far smaller.", "The remaining notes are on the crystal's structure and ground state.", "In a crystal of molecules, the gap in r²SCAN+rVV10 was typically 35 to 45% narrower than by G₀W₀ in our tests."], "caution": "Some of these results are doubtful; see the notes after them.", "structure": {"cell": {"a": 3.742, "b": 10.885, "c": 14.518, "alpha": 99.04, "beta": 91.76, "gamma": 99.21}, "sites": [["C", "2i", 0.0084, 0.3176, 0.1904], ["C", "2i", 0.0338, 0.8294, 0.6976], ["C", "2i", 0.0745, 0.7096, 0.7163], ["C", "2i", 0.1078, 0.8667, 0.6125], ["C", "2i", 0.1751, 0.2866, 0.0535], ["C", "2i", 0.1896, 0.6262, 0.6438], ["C", "2i", 0.2241, 0.7815, 0.5431], ["C", "2i", 0.2628, 0.6613, 0.5575], ["C", "2i", 0.3066, 0.2392, 0.9643], ["C", "2i", 0.3484, 0.1125, 0.9468], ["C", "2i", 0.3957, 0.3167, 0.8974], ["C", "2i", 0.4258, 0.859, 0.2026], ["C", "2i", 0.4815, 0.0635, 0.8635], ["C", "2i", 0.4681, 0.7328, 0.1857], ["H", "2i", 0.0574, 0.1061, 0.2471], ["H", "2i", 0.0755, 0.9599, 0.5999], ["H", "2i", 0.2746, 0.0541, 0.9992], ["H", "2i", 0.3128, 0.8968, 0.2668], ["H", "2i", 0.361, 0.4146, 0.9102], ["H", "2i", 0.3541, 0.5963, 0.5025], ["H", "2i", 0.3875, 0.6716, 0.2361], ["H", "2i", 0.5169, 0.9654, 0.8512], ["O", "2i", 0.0901, 0.4029, 0.0686], ["N", "2i", 0.0214, 0.5763, 0.8398], ["N", "2i", 0.1289, 0.2296, 0.1259], ["Cl", "2i", 0.2523, 0.4759, 0.6568], ["Cl", "2i", 0.3315, 0.8257, 0.4365]], "relaxed_in": "r²SCAN+rVV10", "starting_structure": "a measured one from the Crystallography Open Database"}, "values": {"sites": {"C1": {"Vzz_1e21_V_per_m2": 1.83, "asymmetry": 0.9}, "C2": {"Vzz_1e21_V_per_m2": 3.2, "asymmetry": 0.23}, "C3": {"Vzz_1e21_V_per_m2": 1.53, "asymmetry": 0.79}, "C4": {"Vzz_1e21_V_per_m2": 2.39, "asymmetry": 0.27}, "C5": {"Vzz_1e21_V_per_m2": -3.43, "asymmetry": 0.08}, "C6": {"Vzz_1e21_V_per_m2": -3.2, "asymmetry": 0.6}, "C7": {"Vzz_1e21_V_per_m2": -3.59, "asymmetry": 0.55}, "C8": {"Vzz_1e21_V_per_m2": 2.06, "asymmetry": 0.26}, "C9": {"Vzz_1e21_V_per_m2": -2.0, "asymmetry": 0.84}, "C10": {"Vzz_1e21_V_per_m2": 3.11, "asymmetry": 0.17}, "C11": {"Vzz_1e21_V_per_m2": 3.3, "asymmetry": 0.19}, "C12": {"Vzz_1e21_V_per_m2": 3.16, "asymmetry": 0.2}, "C13": {"Vzz_1e21_V_per_m2": 3.03, "asymmetry": 0.05}, "C14": {"Vzz_1e21_V_per_m2": 3.13, "asymmetry": 0.01}, "H1": {"Vzz_1e21_V_per_m2": 2.85, "asymmetry": 0.05, "isotope": "2H", "quadrupole_coupling_size_MHz": 0.197, "highest_NQR_line_MHz": 0.15}, "H2": {"Vzz_1e21_V_per_m2": 2.86, "asymmetry": 0.07, "isotope": "2H", "quadrupole_coupling_size_MHz": 0.198, "highest_NQR_line_MHz": 0.152}, "H3": {"Vzz_1e21_V_per_m2": 2.88, "asymmetry": 0.05, "isotope": "2H", "quadrupole_coupling_size_MHz": 0.199, "highest_NQR_line_MHz": 0.152}, "H4": {"Vzz_1e21_V_per_m2": 2.91, "asymmetry": 0.06, "isotope": "2H", "quadrupole_coupling_size_MHz": 0.201, "highest_NQR_line_MHz": 0.154}, "H5": {"Vzz_1e21_V_per_m2": 2.86, "asymmetry": 0.06, "isotope": "2H", "quadrupole_coupling_size_MHz": 0.197, "highest_NQR_line_MHz": 0.151}, "H6": {"Vzz_1e21_V_per_m2": 2.86, "asymmetry": 0.08, "isotope": "2H", "quadrupole_coupling_size_MHz": 0.197, "highest_NQR_line_MHz": 0.152}, "H7": {"Vzz_1e21_V_per_m2": 2.87, "asymmetry": 0.06, "isotope": "2H", "quadrupole_coupling_size_MHz": 0.198, "highest_NQR_line_MHz": 0.152}, "H8": {"Vzz_1e21_V_per_m2": 2.81, "asymmetry": 0.07, "isotope": "2H", "quadrupole_coupling_size_MHz": 0.194, "highest_NQR_line_MHz": 0.149}, "O": {"Vzz_1e21_V_per_m2": 16.8, "asymmetry": 0.2, "isotope": "17O", "quadrupole_coupling_size_MHz": 10.4, "highest_NQR_line_MHz": 3.09}, "N1": {"Vzz_1e21_V_per_m2": 12.1, "asymmetry": 0.7, "isotope": "14N", "quadrupole_coupling_size_MHz": 5.96, "highest_NQR_line_MHz": 5.51}, "N2": {"Vzz_1e21_V_per_m2": -7.57, "asymmetry": 0.22, "isotope": "14N", "quadrupole_coupling_size_MHz": 3.74, "highest_NQR_line_MHz": 3.01}, "Cl1": {"Vzz_1e21_V_per_m2": 36.2, "asymmetry": 0.19, "Vzz_axis": "towards a neighbouring C", "isotope": "35Cl", "quadrupole_coupling_size_MHz": 71.5, "highest_NQR_line_MHz": 36.0}, "Cl2": {"Vzz_1e21_V_per_m2": 35.1, "asymmetry": 0.13, "Vzz_axis": "towards a neighbouring C", "isotope": "35Cl", "quadrupole_coupling_size_MHz": 69.3, "highest_NQR_line_MHz": 34.8}}}, "ground_state": {"method": "r²SCAN+rVV10", "program": "dft", "energy_above_hull_meV_per_atom": 368, "magnetic_order": "none"}, "notes_on_the_results": {"notes": ["By Löwdin's projections, Cl1's p orbital along the axis of Vzz holds 1.26 electrons, and the two across it 1.92 each on average; Cl2's p orbital along the axis of Vzz holds 1.27 electrons, and the two across it 1.93 each on average. These counts move charge from anions to cations, so they compare only between sites with like neighbours, and to about 0.03 electron. In our tests such counts followed large changes of a gradient, but not always those of about 10%.", "Where the asymmetry is near 1, Vzz's sign and axis say little."]}, "run_times": {"this_property": ["r²SCAN+rVV10 single point with electric field gradients (54 atoms, 72 k-points): 36 s on 16 vCPUs (Intel Xeon).", "r²SCAN+rVV10 single point (54 atoms, 72 k-points): 75 s on 16 vCPUs (Intel Xeon).", "Together these used 30 vCPU-minutes."]}}